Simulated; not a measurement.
{"formula": "HfCo2Sn2", "space_group": "Pmmn", "property": "plasma frequency and Fermi velocity", "method": {"name": "r²SCAN", "program": "The DFT code and BoltzTraP2 26.3.1", "known_error": "In our tests on 28 metals, its plasma frequencies missed the measured ones by 13% in the median and were mostly too high, most of all in the magnets Fe and FeSn, at 1.7 and 2.6 times the measured."}, "notes": ["BoltzTraP2 interpolated the bands from 216 irreducible k-points. The sums over the Fermi surface are at 300 K, without spin–orbit coupling. The plasma frequency is Drude's, unscreened. All electrons are taken to have one mean free path λ, which isn't calculated. Correlations that make electrons heavier are left out.", "These are the figures of the magnetic order that is given, and can change much with that order.", "The remaining notes are on the crystal's structure and ground state.", "r²SCAN puts the magnetic metals Cr, Fe and Co too low in energy beside many of their compounds, so one that has been made can seem unstable, most of all where that element is among its competing phases. r²SCAN puts grey tin, the reference for Sn, about 0.1 eV per atom too far below white tin, the metal (against the real difference in Mehl et al., arXiv:2010.07168). So a metal's formation energy can be about 0.1 eV too high for each Sn atom, as our fit to measured intermetallics also finds, with a wide scatter. That changes its energy above the hull only where elemental Sn is a competing phase.", "r²SCAN can give a metal moments that are too large, or that the real one lacks, and can choose the wrong order."], "caution": "The crystal's structure or ground state is in some doubt; see the notes after the results.", "values": {"plasma_frequency_eV": 3.16, "rms_fermi_velocity_1e5_m_per_s": 5.05, "resistivity_times_mean_free_path_1e-16_ohm_m2": 26.6, "lowest_plasma_frequency_eV": 1.38, "highest_plasma_frequency_eV": 3.91, "resistivity_times_mean_free_path_along_best_axis_1e-16_ohm_m2": 17.0, "resistivity_times_mean_free_path_along_worst_axis_1e-16_ohm_m2": 116, "spin_polarisation_of_current_percent": 3}, "structure": {"origin_choice": 2, "cell": {"a": 4.309, "b": 4.365, "c": 9.263}, "sites": [["Hf", "2a", 0.25, 0.25, 0.1699], ["Co", "2b", 0.25, 0.75, 0.3284], ["Co", "2b", 0.25, 0.75, 0.9991], ["Sn", "2a", 0.25, 0.25, 0.4945], ["Sn", "2a", 0.25, 0.25, 0.8298]], "relaxed_in": "r²SCAN", "starting_structure": "a calculated one from the Alexandria database"}, "ground_state": {"method": "r²SCAN", "program": "dft", "energy_above_hull_meV_per_atom": 92, "magnetic_order": "ferromagnetic", "kind_of_order_is_decided_in_this_method": false}, "notes_on_the_results": {"notes": ["The plasma frequency is 3.91 eV along a, 3.57 along b and 1.38 along c, with a root mean square of 3.16.", "The resistivity times λ is 17.0 × 10⁻¹⁶ Ω m² along a, 22.1 along b and 116 along c, with a harmonic mean of 26.6.", "The mean plasma frequency is 2.27 eV for the majority spin and 2.20 eV for the minority spin, which add in squares. In these sums the two spins have 0.17 and 0.09 states per eV and atom, with root-mean-square velocities of 4.50 and 5.94 × 10⁵ m/s. With one relaxation time, the current's spin polarisation is 3%, in favour of the majority spin.", "The remaining notes are on the crystal's structure and ground state.", "The magnetic order is undecided, since the lowest states are too close to rank with confidence."]}, "run_times": {"this_property": ["r²SCAN single point with band energies, 3 runs (10 atoms, 504 k-points, spin-polarised): from 31 s (bands at 90 k-points) to 45 s (bands at 320 k-points) on 16 vCPUs (AMD EPYC), summing to 1.9 min.", "BoltzTraP2, band interpolation and Boltzmann transport, 2 runs (10 atoms, 10 bands): 4 s (216 irreducible k-points) and 5 s (90 irreducible k-points) on 4 vCPUs (AMD EPYC).", "Together these used 31 vCPU-minutes."]}}